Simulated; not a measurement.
{"formula": "Ba2MgSn", "space_group": "Fm-3m", "property": "orbital make-up of the electronic states", "method": {"name": "r²SCAN, with Löwdin's projections of the states", "program": "our DFT code", "known_error": "In our tests on 61 crystals, our DFT code and VASP agreed within 0.05 eV on a centre and 1 point on a share nine times in ten, but another choice of orbitals often changes a share by 10 to 60% of itself, and typically moves a centre by 0.1 eV, or by 0.3 for an early metal's d and 0.7 for a metal's p."}, "notes": ["Our DFT code projects the states on free atoms' orbitals, made orthogonal by Löwdin's method, and our own script averages over energy, so counts and shares are approximate.", "A shell's centre is the mean energy of the middle 80% of its filled states, over all its element's atoms, and its marks are the means around their 10% and 90% points. Its count includes its share of the bonds, so a formally empty shell has one too.", "Energies are from the Fermi level, and states are counted down to −17 eV. A shell may have gaps between its marks, so its centre is a mean and needn't be a level. Weight in a distant band can pull a mark far out, and the centre too.", "Densities of states are of both spins, and are converged to about 5%, except beside narrow peaks and in dips. Those at the Fermi level are averaged over about 0.1 eV, so beside a steep edge they take in its tail.", "The rest of the states lies in shells that aren't named, such as most elements' outer s, or in no orbital, as between the atoms. Most metals' empty p shells aren't projected on, so their neighbours' counts and shares take in part of that weight.", "The empty d shell of Ba is projected on for the shares, and not for the counts.", "The d shell of Ba is wide enough to take in part of the neighbours' states, so its weight at the Fermi level can be too high.", "These states are calculated without spin–orbit coupling, which would split Ba 5p and Sn 5p."], "structure": {"cell": {"a": 8.547}, "sites": [["Ba", "8c", 0.25, 0.25, 0.25], ["Mg", "4a", 0, 0, 0], ["Sn", "4b", 0.5, 0.5, 0.5]], "relaxed_in": "r²SCAN", "starting_structure": "a calculated one from the Alexandria database"}, "values": {"filled_shells": {"Ba 5p": {"electrons_per_atom": 6.0, "centre_eV": -14.36, "lower_mark_eV": -14.6, "upper_mark_eV": -14.2}, "Sn 5s": {"electrons_per_atom": 1.8, "centre_eV": -6.8, "lower_mark_eV": -7.0, "upper_mark_eV": -6.0}, "Sn 5p": {"electrons_per_atom": 4.1, "centre_eV": -1.37, "lower_mark_eV": -2.7, "upper_mark_eV": -0.8}}, "states_at_the_fermi_level_per_eV_per_atom": 0.18, "mean_states_per_eV_per_atom_in_ranges_from_the_fermi_level": {"−1.5 to 0 eV": 0.7, "−0.3 to 0 eV": 0.14, "0 to 0.3 eV": 0.69, "0 to 1.5 eV": 0.95}, "shares_at_the_fermi_level_percent": {"Ba 5d": 63, "Sn 5p": 12, "Sn 5s": 4, "the rest": 20}, "states_at_the_fermi_level_per_eV_per_atom_of_its_element": {"Ba 5d": 0.23, "Sn 5s": 0.032, "Sn 5p": 0.09}}, "ground_state": {"method": "r²SCAN", "program": "our DFT code", "energy_above_hull_meV_per_atom": 126, "magnetic_order": "none"}, "notes_on_the_results": {"notes": ["Within 1.5 eV of the Fermi level the density of states, per eV and atom and averaged over about 0.1 eV, is highest (1.92) at +1.40 eV. Within 1.5 eV of the Fermi level it is lowest (0.11) at −0.05 eV."]}, "run_times": {"this_property": ["Our DFT code, r²SCAN single point with density of states, 2 runs (4 atoms, 7×7×7 k-mesh, 13×13×13 k-mesh for the density of states): 14 s each on 4 vCPUs (AMD EPYC).", "Of these, the runs added for the analysis of the shells (methods run: r²SCAN) used 56 vCPU-seconds.", "Of these, the runs added for the analysis of the Fermi level (methods run: r²SCAN) used 56 vCPU-seconds.", "A calculation may also rest on runs that weren't added for it."]}}